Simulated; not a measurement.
{"material": "A free film of rutile (P4₂/mnm) TiO2 with (110) faces, 6 layers of cations thick, in a 2×1 cell, at its crystal's own lattice, bare, doped with 1 × (1 Zn for Ti and 1 O vacancy) in the cell", "series": ["A free film of a compound in the phase rutile (P4₂/mnm) with (110) faces, 6 layers of cations thick, in a 2×1 cell, at its crystal's own lattice, bare, doped with 1 × (1 Zn for the host's cation and 1 O vacancy) in the cell. What changes is the compound.", "A free film of rutile (P4₂/mnm) TiO2 with (110) faces, 6 layers of cations thick, in a 2×1 cell, at its crystal's own lattice, bare, doped with 1 × (a dopant's neutral group) in the cell. What changes is the dopant.", "A free film of TiO2, 6 layers of cations thick, with 4 in each, at its crystal's own lattice, doped with 1 × (1 Zn for Ti and 1 O vacancy) in the cell. What changes is the phase and its face."], "method": "Plane-wave PAW DFT in VASP 6.6.1, with static nuclei and a 600 eV cutoff, on a neutral periodic film of Ti23ZnO47 with 14 Å of vacuum and a dipole correction. It was cut from the crystal's r²SCAN+rVV10 structure (indexed on a cell of 4.584, 4.584 and 2.951 Å at 90.0°, 90.0° and 90.0°), with a face of 5.901 × 6.483 Å at 90.0°. Energies are on a 2×1 k-mesh that is shifted off Γ. Levels are on a 2×2 one with Γ, which can miss a band's edge, and so are HSE06's energies, as differences from r²SCAN+rVV10's. One-shot HSE06 is HSE06's energy and levels on r²SCAN+rVV10's orbitals, without self-consistency. There is no vibrational energy, substrate or electrode. The cell has 24 cation sites, 4 in each layer, so the dopants aren't dilute. At each depth the learned potential PET-MAD, with an electrostatic term of ours, searched their sites and surroundings, from the undoped film's r²SCAN+rVV10 structure. The dopants stay in the named layers of cations, or for an anion beside them, and anything that only balances their charge may lie about a layer further. The middle is only 2 layers under a face's, so it isn't the bulk. It is both central layers, which dopants may share, so the sign of the vacuum's step there can depend on which the search took. r²SCAN+rVV10 relaxed the lowest few, with every atom free and steps from PET-MAD, and the other functionals' values are single points on the lowest that keeps the phase, or failing that the lowest. For the solution energy the undoped film takes up 1 cation of wurtzite ZnO and gives off 1 cation of rutile TiO2. By our own mark, a doped film keeps its phase if the bonds of the half of its cations that lie furthest from the dopants are, as vectors, within 0.16 Å of the undoped film's on average.", "known_errors": ["r²SCAN+rVV10's segregation energies, against 4 estimated from annealed surfaces (Y in ZrO2 and Al2O3, Ca in MgO and Mg in Al2O3): 143% off on average (our mark is 50%), and 3 are too large in size; 4 of 4 have the right sign. This missed our marks. Their trends across dopants, and the solution energies, are unchecked.", "The crystals' ionisation energies in HSE06, one-shot or self-consistent, against 9 from photoemission on oxides and GaN: 7% off on average (our mark is 10%), and 3 are too large in size; the changes between them are 71% off (mark 50%), and 24 of 27 go the right way. This missed our marks.", "A search with twice the effort, from another seed, found a lower form, by over 0.05 eV a cell, in 3 of 35 of the dopants' depths that keep their phase. The largest gain was 1.05 eV a cell, or 70% of their mean solution energy.", "In PBEsol, Quantum ESPRESSO's energies for each area differ from VASP's by 1.1% on average, in 82 of our bare films.", "On average over the 83 of our bare TiO2 films that had both, one-shot HSE06 differs from self-consistent HSE06 by 1.2% in the energy for each area, -0.04 eV (-0.4%) in the ionisation energy and +0.40 eV (+10.1%) in the gap.", "All these functionals put the anatase, brookite and α-PbO₂-type crystals under rutile, but calorimetry has the first two 27 and 7 meV per cation over it (Ranade et al., 2002), so comparisons of TiO2's phases are biased against rutile.", "A dopant's own empty level may be further off. One-shot gaps are wider than self-consistent ones by 10% in TiO2, 32% in CeO2, and within 5% of them in our other compounds that had both.", "A doped film often has several nearly tied forms, and which is lowest can change the vacuum's step by 1 eV, or as much as its whole size."], "thickness_at_the_crystal's_density_nm": 1.94, "segregation_energy_eV_per_Zn": {"about": "The film's energy with the dopants there, over that with them in its middle.", "in the top layer": {"r²SCAN+rVV10": -0.422, "r²SCAN": -0.322, "PBEsol": -0.265, "LDA": -0.313, "one-shot HSE06": -0.252, "methods_agree_on_the_sign": "yes"}, "in the second layer": {"r²SCAN+rVV10": 0.277, "r²SCAN": 0.278, "PBEsol": 0.252, "LDA": 0.273, "one-shot HSE06": 0.28, "methods_agree_on_the_sign": "yes"}}, "about_the_edges": "Against the vacuum beside each face. The film's own edges are its last filled and first empty levels, wherever in the film they lie.", "the_undoped_film's_own_edges_eV": {"r²SCAN+rVV10": {"top": {"ionisation_energy": 7.62, "electron_affinity": 5.25}, "bottom": {"ionisation_energy": 7.62, "electron_affinity": 5.26}, "gap": 2.36}, "one-shot HSE06": {"top": {"ionisation_energy": 8.31, "electron_affinity": 4.34}, "bottom": {"ionisation_energy": 8.31, "electron_affinity": 4.35}, "gap": 3.97}}, "about_the_sites": "Coordinations are Hoppe's effective ones, with their weighted bond lengths, and charges are Bader's. A vacancy's place is the undoped film's O site that is left over when the others are paired with the doped film's anions. Those often move so that two or more sites share the vacancy, and another of them, a few Å away, could then as well have been given.", "with_the_dopants": {"in the top layer": {"search": "PET-MAD relaxed 575 starts, of which 0 left the phase, and r²SCAN+rVV10 relaxed 3. Of PET-MAD's starts, 3 came from the forms that like dopants or hosts take. The others ended +0.01 and +0.06 eV from this one.", "r²SCAN+rVV10_change_in_the_bonds_far_from_them_A": 0.03, "that_change_in_each_layer_from_the_top_A": [0.44, 0.14, 0.08, 0.04, 0.02, 0.01], "solution_energy_eV_per_Zn": {"r²SCAN+rVV10": 1.25, "r²SCAN": 1.282, "PBEsol": 1.238, "LDA": 1.194, "one-shot HSE06": 1.321, "methods_agree_on_the_sign": "yes"}, "change_from_the_undoped_film_in_the_top's_vacuum_over_the_bottom's_eV": {"r²SCAN+rVV10": -0.37, "r²SCAN": -0.37, "PBEsol": -0.34, "LDA": -0.34}, "the_film's_own_edges_eV": {"r²SCAN+rVV10": {"top": {"ionisation_energy": 6.87, "electron_affinity": 4.94}, "bottom": {"ionisation_energy": 7.24, "electron_affinity": 5.31}, "gap": 1.93}, "one-shot HSE06": {"top": {"ionisation_energy": 7.73, "electron_affinity": 4.02}, "bottom": {"ionisation_energy": 8.11, "electron_affinity": 4.4}, "gap": 3.71}}, "r²SCAN+rVV10_sites": [{"what": "Zn", "depth_under_the_top_layer_A": -0.03, "coordination": 5.0, "bond_A": 2.091, "bader_charge_e": 1.37}, {"what": "O vacancy", "depth_under_the_top_layer_A": -1.35, "distances_to_those_before_A": [4.57]}]}, "in the second layer": {"search": "PET-MAD relaxed 576 starts, of which 0 left the phase, and r²SCAN+rVV10 relaxed 3. Of PET-MAD's starts, 4 came from the forms that like dopants or hosts take. The others ended +0.02 and +0.08 eV from this one.", "r²SCAN+rVV10_change_in_the_bonds_far_from_them_A": 0.01, "that_change_in_each_layer_from_the_top_A": [0.11, 0.51, 0.05, 0.02, 0.0, 0.0], "solution_energy_eV_per_Zn": {"r²SCAN+rVV10": 1.949, "r²SCAN": 1.881, "PBEsol": 1.755, "LDA": 1.78, "one-shot HSE06": 1.852, "methods_agree_on_the_sign": "yes"}, "change_from_the_undoped_film_in_the_top's_vacuum_over_the_bottom's_eV": {"r²SCAN+rVV10": 0.48, "r²SCAN": 0.48, "PBEsol": 0.45, "LDA": 0.45}, "the_film's_own_edges_eV": {"r²SCAN+rVV10": {"top": {"ionisation_energy": 8.04, "electron_affinity": 5.74}, "bottom": {"ionisation_energy": 7.57, "electron_affinity": 5.26}, "gap": 2.3}, "one-shot HSE06": {"top": {"ionisation_energy": 8.72, "electron_affinity": 4.83}, "bottom": {"ionisation_energy": 8.25, "electron_affinity": 4.35}, "gap": 3.9}}, "r²SCAN+rVV10_sites": [{"what": "Zn", "depth_under_the_top_layer_A": 3.04, "coordination": 4.7, "bond_A": 1.981, "bader_charge_e": 1.36}, {"what": "O vacancy", "depth_under_the_top_layer_A": 3.22, "distances_to_those_before_A": [2.06]}]}, "in the middle": {"search": "PET-MAD relaxed 577 starts, of which 0 left the phase, and r²SCAN+rVV10 relaxed 2. Of PET-MAD's starts, 5 came from the forms that like dopants or hosts take. The others ended +0.22 eV from this one.", "r²SCAN+rVV10_change_in_the_bonds_far_from_them_A": 0.02, "that_change_in_each_layer_from_the_top_A": [0.01, 0.03, 0.08, 0.5, 0.05, 0.02], "solution_energy_eV_per_Zn": {"r²SCAN+rVV10": 1.673, "r²SCAN": 1.603, "PBEsol": 1.503, "LDA": 1.507, "one-shot HSE06": 1.573, "methods_agree_on_the_sign": "yes"}, "change_from_the_undoped_film_in_the_top's_vacuum_over_the_bottom's_eV": {"r²SCAN+rVV10": 0.31, "r²SCAN": 0.31, "PBEsol": 0.29, "LDA": 0.29}, "the_film's_own_edges_eV": {"r²SCAN+rVV10": {"top": {"ionisation_energy": 7.75, "electron_affinity": 5.58}, "bottom": {"ionisation_energy": 7.45, "electron_affinity": 5.28}, "gap": 2.17}, "one-shot HSE06": {"top": {"ionisation_energy": 8.44, "electron_affinity": 4.67}, "bottom": {"ionisation_energy": 8.14, "electron_affinity": 4.37}, "gap": 3.77}}, "r²SCAN+rVV10_sites": [{"what": "Zn", "depth_under_the_top_layer_A": 9.64, "coordination": 4.8, "bond_A": 1.975, "bader_charge_e": 1.38}, {"what": "O vacancy", "depth_under_the_top_layer_A": 9.79, "distances_to_those_before_A": [2.03]}]}}, "r²SCAN+rVV10_structure_with_the_dopants_in_the_top_layer": {"cell_A": [[5.901, 0.0, 0.0], [0.0, 6.483, 0.0], [0.0, 0.0, 32.8]], "fractional_positions": {"O": "0.9998 0.0049 0.7868; 0.2733 0.2988 0.7573; 0.7265 0.7111 0.7572; 0.7279 0.2996 0.7572; 0.2721 0.7103 0.7572; 0.4998 0.0049 0.7128; 0.9999 0.0049 0.7111; 0.4995 0.5043 0.6892; 0.9998 0.5042 0.6873; 0.7500 0.8103 0.6507; 0.2493 0.8104 0.6507; 0.7499 0.1982 0.6506; 0.2492 0.1981 0.6506; 0.5006 0.5043 0.6109; 0.9992 0.5043 0.6106; 0.9998 0.0038 0.5898; 0.5000 0.0038 0.5896; 0.2493 0.3070 0.5507; 0.2492 0.7007 0.5506; 0.7507 0.3069 0.5506; 0.7507 0.7008 0.5506; 0.0001 0.0039 0.5124; 0.4998 0.0039 0.5124; 0.5000 0.5035 0.4903; 0.0001 0.5035 0.4901; 0.7497 0.8096 0.4515; 0.2505 0.8096 0.4515; 0.7496 0.1975 0.4514; 0.2504 0.1975 0.4514; 0.0000 0.5036 0.4126; 0.5000 0.5036 0.4125; 0.5001 0.0030 0.3912; 0.0001 0.0030 0.3911; 0.2504 0.3045 0.3516; 0.7500 0.3045 0.3516; 0.2503 0.7016 0.3516; 0.7499 0.7017 0.3516; 0.0002 0.0031 0.3134; 0.5001 0.0031 0.3134; 0.0002 0.5028 0.2910; 0.5001 0.5029 0.2909; 0.2501 0.8148 0.2485; 0.7503 0.8148 0.2485; 0.7503 0.1911 0.2485; 0.2501 0.1911 0.2485; 0.5002 0.5030 0.2133; 0.0002 0.5030 0.2132", "Ti": "0.2271 0.0047 0.7498; 0.7727 0.0052 0.7498; 0.5001 0.5047 0.7451; 0.4994 0.0042 0.6562; 0.2385 0.5042 0.6497; 0.7527 0.5042 0.6482; 0.9995 0.0042 0.6473; 0.2558 0.0033 0.5524; 0.7438 0.0033 0.5523; 0.4995 0.5032 0.5499; 0.9997 0.5036 0.5474; 0.9994 0.0036 0.4557; 0.4994 0.0035 0.4540; 0.2512 0.5035 0.4491; 0.7478 0.5036 0.4490; 0.2493 0.0017 0.3559; 0.7510 0.0017 0.3559; 0.0001 0.5020 0.3468; 0.5001 0.5021 0.3464; 0.5002 0.0030 0.2588; 0.0002 0.0029 0.2587; 0.7504 0.5029 0.2455; 0.2501 0.5029 0.2455", "Zn": "0.9998 0.5054 0.7495"}}, "run_times": ["a crystal's r²SCAN+rVV10 relaxation in VASP, with steps from PET-MAD, 3 runs (4 to 6 atoms): 183 to 370 s each on 8 vCPUs (AMD EPYC, Intel Xeon).", "a search of the faces with the learned potential PET-MAD, 4 runs (36 to 72 atoms): 146 to 462 s each on 16 vCPUs (AMD EPYC).", "a film's r²SCAN+rVV10 relaxation in VASP, with steps from PET-MAD, 22 runs (36 to 72 atoms): 751 to 4,153 s each on 16 vCPUs (AMD EPYC, Intel Xeon).", "a crystal's r²SCAN+rVV10 relaxation in VASP, with steps from PET-MAD, 2 runs (12 to 24 atoms): 394 to 976 s each on 16 vCPUs (AMD EPYC, Intel Xeon).", "a search of the dopants' sites with the learned potential PET-MAD, 12 runs (71 atoms): 123 to 293 s each on 32 vCPUs (AMD EPYC, Intel Xeon).", "a search of the dopants' sites with the learned potential PET-MAD, 4 runs (71 atoms): 24 to 247 s each on 8 vCPUs (AMD EPYC, Intel Xeon).", "a film's single points in VASP, in r²SCAN+rVV10, r²SCAN, PBEsol and the LDA, with Bader's charges by critic2, 4 runs (71 to 72 atoms): 1,656 to 4,318 s each on 16 vCPUs (AMD EPYC, Intel Xeon).", "a film's one-shot HSE06 single point in VASP, after one in r²SCAN+rVV10, 4 runs (71 to 72 atoms): 1,827 to 3,231 s each on 16 vCPUs (AMD EPYC).", "a crystal's single points in VASP, in r²SCAN+rVV10, r²SCAN, PBEsol and the LDA, with Bader's charges by critic2, 3 runs (4 to 12 atoms): 141 to 170 s each on 8 vCPUs (AMD EPYC, Intel Xeon).", "a crystal's one-shot HSE06 single point in VASP, after one in r²SCAN+rVV10, 3 runs (4 to 12 atoms): 55 to 351 s each on 8 vCPUs (AMD EPYC, Intel Xeon)."]}